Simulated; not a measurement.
{"formula": "CaPd2Al3", "space_group": "P6/mmm", "property": "Bader charges", "method": {"name": "r²SCAN, with Bader's analysis of the density", "program": "our DFT code", "known_error": "In our tests on over 100 crystals, our DFT code's and VASP's mean charges of an element differed by 0.01 e in the median, and by about 0.3 e at most, in perchlorates, where our DFT code's match a calculation with all the electrons."}, "notes": ["A Bader charge is not an oxidation state: in a salt it's usually smaller, and in an alloy it also counts how the atoms share the space.", "Our own script averages the atoms' charges, and gives any maximum of the density on a bond between two like atoms of a non-metal or metalloid to those atoms.", "Electrons between the atoms, as in an electride, count as an atom's unless the density has a maximum there.", "The remaining notes are on the crystal's structure and ground state.", "A crystal with this formula and space group has been made, but this one began from another, predicted structure, and needn't have the same arrangement of atoms."], "values": {"mean_charges_e": {"Ca": 1.4, "Pd": -2.24, "Al": 1.03}, "mean_basin_volumes_Å3": {"Ca": 13.7, "Pd": 27.2, "Al": 13.1}}, "structure": {"cell": {"a": 5.457, "c": 4.165}, "sites": [["Ca", "1a", 0, 0, 0], ["Pd", "2c", "1/3", "2/3", 0], ["Al", "3g", 0.5, 0, 0.5]], "relaxed_in": "r²SCAN", "starting_structure": "a calculated one from the Alexandria database"}, "ground_state": {"method": "r²SCAN", "program": "our DFT code", "energy_above_hull_meV_per_atom": 49, "magnetic_order": "none"}, "notes_on_the_results": {"notes": ["The remaining notes are on the crystal's structure and ground state.", "The crystal lies 49 meV per atom above another structure of this formula, a measured one (COD 1552428) in space group P6/mmm too but with its atoms arranged differently."]}, "run_times": {"this_property": ["Our DFT code, r²SCAN single point with Bader charges (6 atoms, 972 k-points): 23 s on 4 vCPUs (Intel Xeon)."]}}